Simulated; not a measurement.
{"fragment": "AlCl2", "formula": "AlCl2", "face": "Mo(321)", "about": "Part of a network of reactions for the thermal atomic layer deposition of Mo on itself. The slab was cut from the crystal at rev-vdW-DF2's lattice (a = 3.149 Å), and is 8.2 Å thick, with its lowest 45% of atoms held. It has narrow (110) terraces, between close-packed steps. In rev-vdW-DF2's tests of this slab with Cl, CO and an adatom, a finer k-mesh than the energies' moved an energy of adsorption by up to 0.02 eV (0.9%), a wider cell (where the site was the same) by 0.010 eV (0.5%), and more held layers by 0.007 eV (0.4%), where the percentages are of those energies' mean size.", "method": "Plane-wave PAW DFT. rev-vdW-DF2 made the structures and vibrations, from starts that learned potentials proposed, and r²SCAN+rVV10, optB88-vdW and RPBE are single points on those structures. optB88-vdW is close kin to rev-vdW-DF2, so their agreement shows little, and RPBE has no dispersion, so it binds large fragments too weakly. A star marks what is adsorbed. Each fragment is alone in its cell on a clean face, where a film that grows is crowded and rough. Energies are electronic, with no zero-point energy unless they say so. The slab is Mo66, with its lowest 30 atoms held, in a cell of 1.11 nm² by 25 Å, with a dipole correction. Its k-mesh is 2×2 shifted for structures and 3×3 for energies, which are extrapolated from a Gaussian smearing of 0.2 eV. Each energy had a search for lower electronic states. rev-vdW-DF2's also tested for a magnet, and the other methods have spin only where it found one. Free molecules and solids were relaxed in rev-vdW-DF2 too, in cells and meshes of their own, and each method has one cutoff for them and the slab. Atoms count as bonded within 1.22 times the sum of their covalent radii plus 0.1 Å, and hollows of different stacking aren't told apart. Wavenumbers are with the slab held still, so by the reduced mass the stretch of a bond to one of its atoms is too low, by up to about half where that atom is much the lighter.", "search": "The learned potential PET-MAD relaxed 112 starts, which were made by docking it at random sites. It then tried 64 changes to the lowest. Another learned potential relaxed 144 more starts. DFT relaxed 5 of the proposed structures.", "known_errors": ["Against 9 binding energies of H, O and small molecules on Ru, Rh and Ir, derived from measurements, the mean absolute error was 0.33 eV (29% of the mean size) in rev-vdW-DF2, 0.49 (43%) in r²SCAN+rVV10, 0.33 (29%) in optB88-vdW and 0.29 (25%) in RPBE. In rev-vdW-DF2, all of them were too strong. RPBE's error is mostly that of NH₃ and two alkanes, which it binds too weakly or not at all. In rev-vdW-DF2, 7 differences between them of over 0.2 eV (0.61 on average) were 25% off, and 100% had the right sign. So rev-vdW-DF2 missed our pass mark (0.2 eV and 25%, with differences under 50% off and 85% right in sign). Trends between faces are barely tested. No measured case had a halogen, a precursor or a large ligand, or was on Mo or a compound.", "In all 26 whole reactions that were checked against tabulated enthalpies (of metal halides, carbonyls and RuO₄), all four methods put the way from the gaseous precursor to the film too far uphill, by a mean 1.6 to 1.9 eV a molecule (47% to 57% of the mean size). Their spread doesn't show this error, and how it's shared among the steps is unknown.", "A random 75 early fragments were searched again, about three times as hard and from another seed. In rev-vdW-DF2 that found a state over 0.1 eV lower (3% of a mean formation energy) in 6 of them, by at most 0.8 eV. The larger ones among them had had about 50 to 65 starts on PET-MAD, where later ones have 112."], "first_starts_that_became_something_else_on_PET-MAD": {"AlCl* + Cl*": 74, "Al* + 2 Cl*": 8}, "formation_energy_eV": {"reaction": "Al(solid) + 2 HCl(g) → AlCl2* + H2(g)", "rev-vdW-DF2": -4.82, "r²SCAN+rVV10": -5.14, "optB88-vdW": -4.94, "RPBE": -3.86, "range": "1.28 eV, 27% of their mean size (0.32 eV without RPBE)", "signs": "agree"}, "in_rev-vdW-DF2": {"bonded": "Al to 6 Mo; Cl to 2 Mo; Cl to 1 Mo", "bonds_to_the_slab_Å": {"Al1–Mo(s)": [2.61, 2.65, 2.88, 2.97, 3.07, 3.17], "Cl2–Mo(s)": [2.55, 2.61], "Cl3–Mo(s)": [2.71]}, "own_bonds_Å": {"Al1–Cl2": 2.47, "Al1–Cl3": 2.28}, "bader_charge_e": -0.23, "bader_charges_e": {"Al1": 1.26, "Cl2": -0.72, "Cl3": -0.77}, "work_function_eV": {"clean": 4.45, "with_it": 4.53}, "d_band_centre_of_the_bonded_atoms_when_clean_eV": -0.2, "largest_move_of_a_slab_atom_Å": 0.1, "wavenumbers_cm-1": "59 71 104 124 144 181 222 294 340", "structure_Å": "Al1 0.00 0.00 0.87; Cl2 -1.59 -1.37 2.17; Cl3 -0.46 1.94 1.98; Mo(s) -1.03 0.04 -1.53; Mo(s) 1.02 -1.84 -1.37; Mo(s) -0.03 2.45 -0.65; Mo(s) 2.02 0.60 -0.74; Mo(s) -2.98 -0.72 0.07; Mo(s) -0.98 -2.68 0.07"}, "doubts": ["Some of these results are doubtful; see the notes after them."], "notes_on_the_results": {"doubts": ["In DFT 4 of its 5 starts didn't stay whole, and the lowest of those became AlCl* + Cl*, so this minimum may be a high and short-lived one, whose energy is no guide to how strongly the face binds it."]}, "run_times": ["a search for a fragment's poses with the learned potential PET-MAD (69 atoms): 510 s on 16 vCPUs (Intel Xeon).", "relaxations with a learned potential, and not DFT (69 atoms): 26 s on one shared H100.", "rev-vdW-DF2 relaxation of a slab, 6 runs (66 to 69 atoms): 29 to 294 s each on 16 vCPUs (AMD EPYC).", "rev-vdW-DF2 single point on a slab, with a search for lower electronic states, 3 runs (66 to 69 atoms): 16 to 1,288 s each on 16 vCPUs (AMD EPYC, Intel Xeon).", "r²SCAN+rVV10 single point on a slab, with a search for lower electronic states, 2 runs (66 to 69 atoms): 117 to 315 s each on 16 vCPUs (AMD EPYC, Intel Xeon).", "optB88-vdW single point on a slab, with a search for lower electronic states, 2 runs (66 to 69 atoms): 36 to 51 s each on 16 vCPUs (AMD EPYC).", "RPBE single point on a slab, with a search for lower electronic states, 2 runs (66 to 69 atoms): 34 to 36 s each on 16 vCPUs (AMD EPYC).", "rev-vdW-DF2 force constants of an adsorbate by finite differences in the DFT code (69 atoms): 329 s on 16 vCPUs (AMD EPYC)."]}